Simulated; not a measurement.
{"material": "amorphous Sc₀.₆Al₀.₄O₀.₉₁N₀.₃₉ on 4H-SiC", "family": "amorphous insulators on GaN and silicon carbide", "design": {"channel": "4H-SiC", "host": "Sc", "guest": "Al", "share": 0.4, "nitrogen": 0.3}, "what": "one periodic stack of amorphous Sc₀.₆Al₀.₄O₀.₉₁N₀.₃₉ and 4H-SiC(0001), with two interfaces", "formula": "Al19Sc29C120H24N22O51Si120", "method": "Quenched from the melt with the learned potential PET-MAD, and partly relaxed in r²SCAN with the channel's inner planes held. The barriers use this stack's line-up, HSE06 edges for the channel, and dielectric-dependent PBE0 edges for the vibrating glass. The channel is two mirrored halves, whose backs are capped with hydrogen and face each other across a gap.", "check_against_measurements": {"summary": "Barriers for holes were compared with 18 photoemission values from three groups, mostly of simple oxides on GaN. A change of insulator within one group's values was 0.63 eV off, against 1.03 eV for predicting no change, but among the metal oxides alone it was hardly better than predicting no change. Barriers for electrons failed the same check (1.6 eV off, no better than no change), and oxynitrides, the interface's own dipole and the other properties are unchecked.", "properties": {"barrier for holes": {"bar": "missed, with an error in a change of 0.63 eV, where 0.5 was allowed and predicting no change gives 1.03", "least_change_taken_as_resolved": "0.65 eV"}}, "failed": {"barrier for electrons": "an error in a change of 1.63 eV, against a bar of 0.50 and 1.60 for predicting no change"}}, "known_limit": "Against 12 measured cases on GaN and SiC, ten of this method's conduction edges were within about 0.8 eV, as often high as low. MgO's was about 3 eV too low, and that of an oxide of Al and Ti 1.5 eV too high. So a change in the barrier for electrons between insulators was no better than predicting none.", "caveats": ["By our own rule, a cell is partly crystallised if its cations' strongest Bragg peak is over half a perfect crystal's. Glassy ones have 0.15 to 0.4 of it, and some lie between.", "The hybrid's gaps of these glasses can miss those of real films by about 2 eV either way. Silica's is 9.9 eV against a measured 8.9 (Afanas'ev and Stesmans, 2000), and MgO's barriers on GaN are 2.3 eV for holes and 0.1 for electrons, against a measured 1.2 and 2.8 (Supardan and colleagues, 2019)."], "quench_ps": 13.8, "partly_crystallised": false, "strongest_bragg_peak_of_the_cations": 0.27, "barriers_ev": {"electrons": 0.358, "holes": 1.202}, "r2scan_gap_at_one_k_point_ev": 1.325, "largest_force_left_ev_angstrom": 0.11, "structure_from_learned_potential": {"lattice_angstrom": [[9.228, 5.328, 0.0], [-9.228, 5.328, 0.0], [0.0, 0.0, 45.95]], "sites_fractional": [["Si", 0.0007, 0.5043, 0.5951], ["Si", 0.1678, 0.836, 0.5985], ["Si", 0.0023, 0.0015, 0.5973], ["Si", 0.1669, 0.332, 0.5968], ["Si", 0.3344, 0.6677, 0.5994], ["Si", 0.3365, 0.1713, 0.5959], ["Si", 0.4971, 0.5034, 0.5991], ["Si", 0.6691, 0.8423, 0.5962], ["Si", 0.4992, 0.0028, 0.5946], ["Si", 0.6679, 0.3368, 0.5967], ["Si", 0.8352, 0.6719, 0.5991], ["Si", 0.8336, 0.1666, 0.5937], ["C", 0.1694, 0.67, 0.5835], ["C", 0.3329, 0.0022, 0.5824], ["C", 0.1677, 0.1676, 0.5824], ["C", 0.3325, 0.502, 0.5837], ["C", 0.4987, 0.8346, 0.5831], ["C", 0.5023, 0.3392, 0.583], ["C", 0.6667, 0.6705, 0.5849], ["C", 0.8366, 0.0018, 0.582], ["C", 0.6671, 0.1693, 0.5821], ["C", 0.8334, 0.5043, 0.5834], ["C", 0.0007, 0.8343, 0.5838], ["C", 0.001, 0.3357, 0.5826], ["Si", 0.1677, 0.6676, 0.5422], ["Si", 0.3326, 0.0, 0.5416], ["Si", 0.167, 0.1668, 0.5417], ["Si", 0.3334, 0.5005, 0.5424], ["Si", 0.499, 0.8326, 0.5418], ["Si", 0.5002, 0.3348, 0.542], ["Si", 0.6665, 0.667, 0.5427], ["Si", 0.8341, 0.9997, 0.5413], ["Si", 0.6663, 0.1673, 0.5412], ["Si", 0.8331, 0.5013, 0.542], ["Si", 0.0001, 0.8333, 0.5424], ["Si", 0.0008, 0.3341, 0.5414], ["C", 0.1667, 0.5, 0.528], ["C", 0.3333, 0.8333, 0.528], ["C", 0.1667, 1.0, 0.528], ["C", 0.3333, 0.3333, 0.528], ["C", 0.5, 0.6667, 0.528], ["C", 0.5, 0.1667, 0.528], ["C", 0.6667, 0.5, 0.528], ["C", 0.8333, 0.8333, 0.528], ["C", 0.6667, 1.0, 0.528], ["C", 0.8333, 0.3333, 0.528], ["C", 0.0, 0.6667, 0.528], ["C", 0.0, 0.1667, 0.528], ["Si", 0.1667, 0.5, 0.4868], ["Si", 0.3333, 0.8333, 0.4868], ["Si", 0.1667, 1.0, 0.4868], ["Si", 0.3333, 0.3333, 0.4868], ["Si", 0.5, 0.6667, 0.4868], ["Si", 0.5, 0.1667, 0.4868], ["Si", 0.6667, 0.5, 0.4868], ["Si", 0.8333, 0.8333, 0.4868], ["Si", 0.6667, 1.0, 0.4868], ["Si", 0.8333, 0.3333, 0.4868], ["Si", 0.0, 0.6667, 0.4868], ["Si", 0.0, 0.1667, 0.4868], ["C", 0.1667, 0.6667, 0.4731], ["C", 0.3333, 0.0, 0.4731], ["C", 0.1667, 0.1667, 0.4731], ["C", 0.3333, 0.5, 0.4731], ["C", 0.5, 0.8333, 0.4731], ["C", 0.5, 0.3333, 0.4731], ["C", 0.6667, 0.6667, 0.4731], ["C", 0.8333, 0.0, 0.4731], ["C", 0.6667, 0.1667, 0.4731], ["C", 0.8333, 0.5, 0.4731], ["C", 0.0, 0.8333, 0.4731], ["C", 0.0, 0.3333, 0.4731], ["Si", 0.1667, 0.6667, 0.432], ["Si", 0.3333, 0.0, 0.432], ["Si", 0.1667, 0.1667, 0.432], ["Si", 0.3333, 0.5, 0.432], ["Si", 0.5, 0.8333, 0.432], ["Si", 0.5, 0.3333, 0.432], ["Si", 0.6667, 0.6667, 0.432], ["Si", 0.8333, 0.0, 0.432], ["Si", 0.6667, 0.1667, 0.432], ["Si", 0.8333, 0.5, 0.432], ["Si", 0.0, 0.8333, 0.432], ["Si", 0.0, 0.3333, 0.432], ["C", 1.0, 0.5, 0.4184], ["C", 0.1667, 0.8333, 0.4184], ["C", 0.0, 0.0, 0.4184], ["C", 0.1667, 0.3333, 0.4184], ["C", 0.3333, 0.6667, 0.4184], ["C", 0.3333, 0.1667, 0.4184], ["C", 0.5, 0.5, 0.4184], ["C", 0.6667, 0.8333, 0.4184], ["C", 0.5, 1.0, 0.4184], ["C", 0.6667, 0.3333, 0.4184], ["C", 0.8333, 0.6667, 0.4184], ["C", 0.8333, 0.1667, 0.4184], ["Si", 1.0, 0.5, 0.3772], ["Si", 0.1667, 0.8333, 0.3772], ["Si", 0.0, 0.0, 0.3772], ["Si", 0.1667, 0.3333, 0.3772], ["Si", 0.3333, 0.6667, 0.3772], ["Si", 0.3333, 0.1667, 0.3772], ["Si", 0.5, 0.5, 0.3772], ["Si", 0.6667, 0.8333, 0.3772], ["Si", 0.5, 1.0, 0.3772], ["Si", 0.6667, 0.3333, 0.3772], ["Si", 0.8333, 0.6667, 0.3772], ["Si", 0.8333, 0.1667, 0.3772], ["C", 0.1667, 0.6667, 0.3635], ["C", 0.3333, 0.0, 0.3635], ["C", 0.1667, 0.1667, 0.3635], ["C", 0.3333, 0.5, 0.3635], ["C", 0.5, 0.8333, 0.3635], ["C", 0.5, 0.3333, 0.3635], ["C", 0.6667, 0.6667, 0.3635], ["C", 0.8333, 0.0, 0.3635], ["C", 0.6667, 0.1667, 0.3635], ["C", 0.8333, 0.5, 0.3635], ["C", 0.0, 0.8333, 0.3635], ["C", 0.0, 0.3333, 0.3635], ["H", 0.1667, 0.6667, 0.3402], ["H", 0.3333, 0.0, 0.3402], ["H", 0.1667, 0.1667, 0.3402], ["H", 0.3333, 0.5, 0.3402], ["H", 0.5, 0.8333, 0.3402], ["H", 0.5, 0.3333, 0.3402], ["H", 0.6667, 0.6667, 0.3402], ["H", 0.8333, 0.0, 0.3402], ["H", 0.6667, 0.1667, 0.3402], ["H", 0.8333, 0.5, 0.3402], ["H", 0.0, 0.8333, 0.3402], ["H", 0.0, 0.3333, 0.3402], ["Si", 0.0007, 0.501, 0.9999], ["Si", 0.1713, 0.8364, 0.9968], ["Si", 0.0007, 0.0038, 0.0001], ["Si", 0.1688, 0.3425, 0.0016], ["Si", 0.3346, 0.6722, 0.0018], ["Si", 0.3331, 0.1656, 1.0], ["Si", 0.4919, 0.4954, 0.9977], ["Si", 0.6659, 0.8345, 0.007], ["Si", 0.5087, 0.0121, 0.9983], ["Si", 0.6662, 0.3375, 0.0016], ["Si", 0.8402, 0.6693, 0.9951], ["Si", 0.8329, 0.1737, 0.0014], ["C", 0.1673, 0.6701, 0.0134], ["C", 0.3358, 0.0014, 0.0131], ["C", 0.1672, 0.1711, 0.0134], ["C", 0.3359, 0.5062, 0.0144], ["C", 0.5013, 0.839, 0.0141], ["C", 0.4973, 0.3352, 0.0138], ["C", 0.6663, 0.6652, 0.0107], ["C", 0.8332, 0.0032, 0.0135], ["C", 0.6688, 0.1725, 0.0148], ["C", 0.835, 0.5044, 0.0134], ["C", 0.0028, 0.8367, 0.0117], ["C", 0.0006, 0.3356, 0.0148], ["Si", 0.1662, 0.6675, 0.0546], ["Si", 0.3335, 0.0001, 0.0541], ["Si", 0.167, 0.1671, 0.0547], ["Si", 0.3338, 0.5008, 0.0552], ["Si", 0.4996, 0.8345, 0.0556], ["Si", 0.499, 0.3334, 0.0547], ["Si", 0.6668, 0.6652, 0.0543], ["Si", 0.8338, 0.0009, 0.0556], ["Si", 0.6666, 0.1679, 0.0552], ["Si", 0.8342, 0.5014, 0.0543], ["Si", 0.0011, 0.8334, 0.0536], ["Si", 1.0, 0.3341, 0.0553], ["C", 0.1667, 0.5, 0.0684], ["C", 0.3333, 0.8333, 0.0684], ["C", 0.1667, 1.0, 0.0684], ["C", 0.3333, 0.3333, 0.0684], ["C", 0.5, 0.6667, 0.0684], ["C", 0.5, 0.1667, 0.0684], ["C", 0.6667, 0.5, 0.0684], ["C", 0.8333, 0.8333, 0.0684], ["C", 0.6667, 1.0, 0.0684], ["C", 0.8333, 0.3333, 0.0684], ["C", 0.0, 0.6667, 0.0684], ["C", 0.0, 0.1667, 0.0684], ["Si", 0.1667, 0.5, 0.1096], ["Si", 0.3333, 0.8333, 0.1096], ["Si", 0.1667, 1.0, 0.1096], ["Si", 0.3333, 0.3333, 0.1096], ["Si", 0.5, 0.6667, 0.1096], ["Si", 0.5, 0.1667, 0.1096], ["Si", 0.6667, 0.5, 0.1096], ["Si", 0.8333, 0.8333, 0.1096], ["Si", 0.6667, 1.0, 0.1096], ["Si", 0.8333, 0.3333, 0.1096], ["Si", 0.0, 0.6667, 0.1096], ["Si", 0.0, 0.1667, 0.1096], ["C", 0.1667, 0.6667, 0.1233], ["C", 0.3333, 0.0, 0.1233], ["C", 0.1667, 0.1667, 0.1233], ["C", 0.3333, 0.5, 0.1233], ["C", 0.5, 0.8333, 0.1233], ["C", 0.5, 0.3333, 0.1233], ["C", 0.6667, 0.6667, 0.1233], ["C", 0.8333, 0.0, 0.1233], ["C", 0.6667, 0.1667, 0.1233], ["C", 0.8333, 0.5, 0.1233], ["C", 0.0, 0.8333, 0.1233], ["C", 0.0, 0.3333, 0.1233], ["Si", 0.1667, 0.6667, 0.1644], ["Si", 0.3333, 0.0, 0.1644], ["Si", 0.1667, 0.1667, 0.1644], ["Si", 0.3333, 0.5, 0.1644], ["Si", 0.5, 0.8333, 0.1644], ["Si", 0.5, 0.3333, 0.1644], ["Si", 0.6667, 0.6667, 0.1644], ["Si", 0.8333, 0.0, 0.1644], ["Si", 0.6667, 0.1667, 0.1644], ["Si", 0.8333, 0.5, 0.1644], ["Si", 0.0, 0.8333, 0.1644], ["Si", 0.0, 0.3333, 0.1644], ["C", 1.0, 0.5, 0.178], ["C", 0.1667, 0.8333, 0.178], ["C", 0.0, 0.0, 0.178], ["C", 0.1667, 0.3333, 0.178], ["C", 0.3333, 0.6667, 0.178], ["C", 0.3333, 0.1667, 0.178], ["C", 0.5, 0.5, 0.178], ["C", 0.6667, 0.8333, 0.178], ["C", 0.5, 1.0, 0.178], ["C", 0.6667, 0.3333, 0.178], ["C", 0.8333, 0.6667, 0.178], ["C", 0.8333, 0.1667, 0.178], ["Si", 1.0, 0.5, 0.2192], ["Si", 0.1667, 0.8333, 0.2192], ["Si", 0.0, 0.0, 0.2192], ["Si", 0.1667, 0.3333, 0.2192], ["Si", 0.3333, 0.6667, 0.2192], ["Si", 0.3333, 0.1667, 0.2192], ["Si", 0.5, 0.5, 0.2192], ["Si", 0.6667, 0.8333, 0.2192], ["Si", 0.5, 1.0, 0.2192], ["Si", 0.6667, 0.3333, 0.2192], ["Si", 0.8333, 0.6667, 0.2192], ["Si", 0.8333, 0.1667, 0.2192], ["C", 0.1667, 0.6667, 0.2329], ["C", 0.3333, 0.0, 0.2329], ["C", 0.1667, 0.1667, 0.2329], ["C", 0.3333, 0.5, 0.2329], ["C", 0.5, 0.8333, 0.2329], ["C", 0.5, 0.3333, 0.2329], ["C", 0.6667, 0.6667, 0.2329], ["C", 0.8333, 0.0, 0.2329], ["C", 0.6667, 0.1667, 0.2329], ["C", 0.8333, 0.5, 0.2329], ["C", 0.0, 0.8333, 0.2329], ["C", 0.0, 0.3333, 0.2329], ["H", 0.1667, 0.6667, 0.2562], ["H", 0.3333, 0.0, 0.2562], ["H", 0.1667, 0.1667, 0.2562], ["H", 0.3333, 0.5, 0.2562], ["H", 0.5, 0.8333, 0.2562], ["H", 0.5, 0.3333, 0.2562], ["H", 0.6667, 0.6667, 0.2562], ["H", 0.8333, 0.0, 0.2562], ["H", 0.6667, 0.1667, 0.2562], ["H", 0.8333, 0.5, 0.2562], ["H", 0.0, 0.8333, 0.2562], ["H", 0.0, 0.3333, 0.2562], ["Sc", 0.628, 0.3297, 0.881], ["Al", 0.3666, 0.8571, 0.9483], ["O", 0.7554, 0.5833, 0.7369], ["N", 0.198, 0.1559, 0.6879], ["N", 0.1583, 0.3164, 0.6346], ["O", 0.5126, 0.4981, 0.7948], ["Sc", 0.3755, 0.006, 0.8247], ["O", 0.1887, 0.2009, 0.9224], ["N", 0.9177, 0.1695, 0.9036], ["O", 0.9684, 0.3687, 0.8002], ["O", 0.4678, 0.2058, 0.8455], ["N", 0.4634, 0.4758, 0.9603], ["Sc", 0.0752, 0.15, 0.8824], ["Sc", 0.973, 0.5929, 0.9333], ["Sc", 0.1318, 0.9836, 0.9387], ["N", 0.1924, 0.9239, 0.798], ["O", 0.4902, 0.3416, 0.9109], ["Sc", 0.5606, 0.511, 0.7092], ["Al", 0.0871, 0.4863, 0.7721], ["Al", 0.7995, 0.3655, 0.8125], ["O", 0.8378, 0.1819, 0.9659], ["Al", 0.0598, 0.0184, 0.71], ["N", 0.3428, 0.1734, 0.6341], ["Sc", 0.7909, 0.1476, 0.8688], ["O", 0.3942, 0.0294, 0.6844], ["O", 0.0556, 0.3963, 0.7378], ["Al", 0.3277, 0.5268, 0.9464], ["Sc", 0.4188, 0.887, 0.7093], ["Al", 0.1679, 0.1558, 0.6491], ["N", 0.5253, 0.0159, 0.9619], ["Sc", 0.6599, 0.4569, 0.7706], ["O", 0.5992, 0.1377, 0.8977], ["Al", 0.3392, 0.0074, 0.6477], ["Sc", 0.5492, 0.7142, 0.6589], ["O", 0.9465, 0.1318, 0.8454], ["O", 0.9777, 0.0463, 0.789], ["O", 0.9299, 0.7532, 0.8428], ["O", 0.4486, 0.0398, 0.7434], ["O", 0.0065, 0.4925, 0.965], ["Sc", 0.0761, 0.2472, 0.8143], ["O", 0.1068, 0.6617, 0.8967], ["N", 0.3387, 0.6582, 0.6377], ["N", 0.4389, 0.8523, 0.802], ["N", 0.2536, 0.2326, 0.7972], ["Al", 0.4688, 0.9681, 0.8837], ["O", 0.8763, 0.5498, 0.6872], ["N", 0.3062, 0.5291, 0.9081], ["O", 0.9095, 0.0462, 0.7158], ["N", 0.8443, 0.6596, 0.9586], ["O", 0.2587, 0.4888, 0.7791], ["Al", 0.5118, 0.3433, 0.6486], ["Al", 0.7339, 0.3632, 0.6944], ["O", 0.6593, 0.3351, 0.6324], ["Al", 0.1487, 0.0527, 0.7802], ["O", 0.7015, 0.7009, 0.6864], ["O", 0.6713, 0.872, 0.6317], ["Al", 0.8588, 0.7009, 0.6717], ["Sc", 0.3638, 0.1694, 0.7113], ["Sc", 0.0946, 0.8144, 0.872], ["O", 0.0003, 0.5031, 0.6313], ["O", 0.2449, 0.3342, 0.8551], ["Sc", 0.88, 0.2188, 0.7245], ["Sc", 0.6649, 0.0456, 0.6567], ["O", 0.8298, 0.1619, 0.6295], ["Al", 0.3635, 0.2971, 0.9382], ["O", 0.3782, 0.66, 0.8579], ["Sc", 0.715, 0.6433, 0.8316], ["N", 0.7945, 0.5369, 0.8053], ["Al", 0.5056, 0.8106, 0.8361], ["Al", 0.2791, 0.6739, 0.891], ["O", 0.6527, 0.331, 0.9663], ["Al", 0.6253, 0.1582, 0.7567], ["Sc", 0.4072, 0.3332, 0.8304], ["O", 0.3205, 0.1566, 0.9641], ["O", 0.0129, 0.0113, 0.6328], ["Sc", 0.7675, 0.9557, 0.7872], ["N", 0.3057, 0.8963, 0.8616], ["O", 0.1637, 0.0365, 0.742], ["O", 0.5437, 0.5103, 0.8589], ["O", 0.071, 0.9534, 0.8967], ["N", 0.5552, 0.3445, 0.6881], ["N", 0.0782, 0.6522, 0.7658], ["N", 0.1877, 0.8392, 0.959], ["Sc", 0.4704, 0.6984, 0.7775], ["O", 0.6779, 0.7995, 0.7589], ["O", 0.1398, 0.4673, 0.6779], ["Sc", 0.008, 0.7195, 0.8027], ["O", 0.7475, 0.0927, 0.7584], ["O", 0.731, 0.303, 0.7317], ["O", 0.6503, 0.7898, 0.8195], ["O", 0.8383, 0.6792, 0.6346], ["O", 0.8054, 0.2451, 0.6829], ["O", 0.5986, 0.9567, 0.8604], ["Sc", 0.7226, 0.8585, 0.7165], ["Sc", 0.2974, 0.8441, 0.7683], ["N", 0.594, 0.8949, 0.6893], ["N", 0.4843, 0.4966, 0.6373], ["Sc", 0.0084, 0.2022, 0.9421], ["O", 0.4001, 0.5447, 0.6907], ["O", 0.6442, 0.2589, 0.7883], ["N", 0.1823, 0.8415, 0.6356], ["O", 0.7732, 0.3084, 0.8489], ["O", 0.998, 0.0195, 0.9643], ["O", 0.3993, 0.8352, 0.9117], ["Sc", 0.7001, 0.2123, 0.9375], ["Al", 0.3772, 0.5018, 0.8741], ["O", 0.3476, 0.6843, 0.9653], ["Sc", 0.6643, 0.4914, 0.939], ["Sc", 0.2403, 0.5601, 0.7161], ["Sc", 0.1603, 0.6658, 0.657], ["O", 0.4374, 0.371, 0.7426], ["O", 0.1949, 0.7197, 0.7013], ["Sc", 0.9772, 0.6659, 0.7248], ["Sc", 0.98, 0.3317, 0.6521], ["Al", 0.2975, 0.4762, 0.6548], ["N", 0.7811, 0.4268, 0.914], ["Al", 0.3483, 0.3856, 0.7737], ["N", 0.3852, 0.7352, 0.7422], ["O", 0.9766, 0.8284, 0.6998], ["O", 0.4972, 0.0115, 0.6311], ["O", 0.1771, 0.3695, 0.9659]]}, "structure_after_r2scan": {"lattice_angstrom": [[9.228, 5.328, 0.0], [-9.228, 5.328, 0.0], [0.0, 0.0, 45.95]], "sites_fractional": [["Si", 0.9997, 0.5006, 0.5951], ["Si", 0.1668, 0.8315, 0.5981], ["Si", 0.0008, 0.9977, 0.5969], ["Si", 0.1651, 0.3271, 0.5967], ["Si", 0.334, 0.6636, 0.5992], ["Si", 0.335, 0.1665, 0.5956], ["Si", 0.4961, 0.4985, 0.5987], ["Si", 0.6681, 0.8385, 0.5959], ["Si", 0.4989, 0.9999, 0.5944], ["Si", 0.667, 0.3331, 0.5963], ["Si", 0.8339, 0.668, 0.5991], ["Si", 0.832, 0.1633, 0.5936], ["C", 0.1685, 0.6661, 0.5834], ["C", 0.3323, 0.9988, 0.5823], ["C", 0.1669, 0.164, 0.5822], ["C", 0.3314, 0.4978, 0.5835], ["C", 0.4982, 0.8318, 0.583], ["C", 0.501, 0.3351, 0.5828], ["C", 0.6659, 0.6672, 0.5849], ["C", 0.8354, 0.9988, 0.5819], ["C", 0.6663, 0.1664, 0.5819], ["C", 0.8329, 0.5013, 0.5834], ["C", 0.9993, 0.8307, 0.5838], ["C", 0.9999, 0.3324, 0.5826], ["Si", 0.1675, 0.6668, 0.5421], ["Si", 0.3325, 0.9994, 0.5415], ["Si", 0.1669, 0.1662, 0.5416], ["Si", 0.333, 0.4997, 0.5423], ["Si", 0.4988, 0.8321, 0.5418], ["Si", 0.5, 0.3341, 0.5419], ["Si", 0.6665, 0.6664, 0.5426], ["Si", 0.8339, 0.9992, 0.5412], ["Si", 0.6663, 0.1668, 0.5411], ["Si", 0.8331, 0.5008, 0.542], ["Si", 0.9998, 0.8325, 0.5424], ["Si", 0.0006, 0.3334, 0.5414], ["C", 0.1667, 0.5, 0.528], ["C", 0.3333, 0.8333, 0.528], ["C", 0.1667, 1.0, 0.528], ["C", 0.3333, 0.3333, 0.528], ["C", 0.5, 0.6667, 0.528], ["C", 0.5, 0.1667, 0.528], ["C", 0.6667, 0.5, 0.528], ["C", 0.8333, 0.8333, 0.528], ["C", 0.6667, 1.0, 0.528], ["C", 0.8333, 0.3333, 0.528], ["C", 0.0, 0.6667, 0.528], ["C", 0.0, 0.1667, 0.528], ["Si", 0.1667, 0.5, 0.4868], ["Si", 0.3333, 0.8333, 0.4868], ["Si", 0.1667, 1.0, 0.4868], ["Si", 0.3333, 0.3333, 0.4868], ["Si", 0.5, 0.6667, 0.4868], ["Si", 0.5, 0.1667, 0.4868], ["Si", 0.6667, 0.5, 0.4868], ["Si", 0.8333, 0.8333, 0.4868], ["Si", 0.6667, 1.0, 0.4868], ["Si", 0.8333, 0.3333, 0.4868], ["Si", 0.0, 0.6667, 0.4868], ["Si", 0.0, 0.1667, 0.4868], ["C", 0.1667, 0.6667, 0.4731], ["C", 0.3333, 0.0, 0.4731], ["C", 0.1667, 0.1667, 0.4731], ["C", 0.3333, 0.5, 0.4731], ["C", 0.5, 0.8333, 0.4731], ["C", 0.5, 0.3333, 0.4731], ["C", 0.6667, 0.6667, 0.4731], ["C", 0.8333, 0.0, 0.4731], ["C", 0.6667, 0.1667, 0.4731], ["C", 0.8333, 0.5, 0.4731], ["C", 0.0, 0.8333, 0.4731], ["C", 0.0, 0.3333, 0.4731], ["Si", 0.1667, 0.6667, 0.432], ["Si", 0.3333, 0.0, 0.432], ["Si", 0.1667, 0.1667, 0.432], ["Si", 0.3333, 0.5, 0.432], ["Si", 0.5, 0.8333, 0.432], ["Si", 0.5, 0.3333, 0.432], ["Si", 0.6667, 0.6667, 0.432], ["Si", 0.8333, 0.0, 0.432], ["Si", 0.6667, 0.1667, 0.432], ["Si", 0.8333, 0.5, 0.432], ["Si", 0.0, 0.8333, 0.432], ["Si", 0.0, 0.3333, 0.432], ["C", 1.0, 0.5, 0.4184], ["C", 0.1667, 0.8333, 0.4184], ["C", 0.0, 0.0, 0.4184], ["C", 0.1667, 0.3333, 0.4184], ["C", 0.3333, 0.6667, 0.4184], ["C", 0.3333, 0.1667, 0.4184], ["C", 0.5, 0.5, 0.4184], ["C", 0.6667, 0.8333, 0.4184], ["C", 0.5, 1.0, 0.4184], ["C", 0.6667, 0.3333, 0.4184], ["C", 0.8333, 0.6667, 0.4184], ["C", 0.8333, 0.1667, 0.4184], ["Si", 1.0, 0.5, 0.3772], ["Si", 0.1667, 0.8333, 0.3772], ["Si", 0.0, 0.0, 0.3772], ["Si", 0.1667, 0.3333, 0.3772], ["Si", 0.3333, 0.6667, 0.3772], ["Si", 0.3333, 0.1667, 0.3772], ["Si", 0.5, 0.5, 0.3772], ["Si", 0.6667, 0.8333, 0.3772], ["Si", 0.5, 1.0, 0.3772], ["Si", 0.6667, 0.3333, 0.3772], ["Si", 0.8333, 0.6667, 0.3772], ["Si", 0.8333, 0.1667, 0.3772], ["C", 0.1667, 0.6667, 0.3635], ["C", 0.3333, 0.0, 0.3635], ["C", 0.1667, 0.1667, 0.3635], ["C", 0.3333, 0.5, 0.3635], ["C", 0.5, 0.8333, 0.3635], ["C", 0.5, 0.3333, 0.3635], ["C", 0.6667, 0.6667, 0.3635], ["C", 0.8333, 0.0, 0.3635], ["C", 0.6667, 0.1667, 0.3635], ["C", 0.8333, 0.5, 0.3635], ["C", 0.0, 0.8333, 0.3635], ["C", 0.0, 0.3333, 0.3635], ["H", 0.1667, 0.6667, 0.3402], ["H", 0.3333, 0.0, 0.3402], ["H", 0.1667, 0.1667, 0.3402], ["H", 0.3333, 0.5, 0.3402], ["H", 0.5, 0.8333, 0.3402], ["H", 0.5, 0.3333, 0.3402], ["H", 0.6667, 0.6667, 0.3402], ["H", 0.8333, 0.0, 0.3402], ["H", 0.6667, 0.1667, 0.3402], ["H", 0.8333, 0.5, 0.3402], ["H", 0.0, 0.8333, 0.3402], ["H", 0.0, 0.3333, 0.3402], ["Si", 0.9994, 0.4971, 0.9996], ["Si", 0.1697, 0.8325, 0.9964], ["Si", 0.9993, 0.0009, 0.9999], ["Si", 0.1675, 0.3384, 0.0015], ["Si", 0.333, 0.6679, 0.0017], ["Si", 0.3316, 0.1623, 0.9999], ["Si", 0.4912, 0.4917, 0.9975], ["Si", 0.665, 0.8316, 0.0066], ["Si", 0.5061, 0.0072, 0.9983], ["Si", 0.6652, 0.3339, 0.0013], ["Si", 0.8384, 0.6656, 0.9948], ["Si", 0.8318, 0.1701, 0.001], ["C", 0.166, 0.6666, 0.0132], ["C", 0.3343, 0.9984, 0.013], ["C", 0.1662, 0.1682, 0.0134], ["C", 0.3347, 0.5028, 0.0142], ["C", 0.5, 0.8355, 0.014], ["C", 0.4967, 0.3317, 0.0136], ["C", 0.6655, 0.6628, 0.0105], ["C", 0.8322, 0.0005, 0.0136], ["C", 0.6676, 0.1689, 0.0145], ["C", 0.834, 0.501, 0.0132], ["C", 0.0014, 0.8339, 0.0114], ["C", 0.9996, 0.3322, 0.0146], ["Si", 0.1659, 0.6668, 0.0544], ["Si", 0.3333, 0.9996, 0.054], ["Si", 0.1669, 0.1666, 0.0546], ["Si", 0.3335, 0.5001, 0.055], ["Si", 0.4994, 0.8339, 0.0555], ["Si", 0.4988, 0.3328, 0.0545], ["Si", 0.6665, 0.6651, 0.0543], ["Si", 0.8336, 0.0004, 0.0555], ["Si", 0.6665, 0.1673, 0.055], ["Si", 0.8341, 0.5007, 0.0541], ["Si", 0.001, 0.8329, 0.0534], ["Si", 0.9996, 0.3335, 0.0551], ["C", 0.1667, 0.5, 0.0684], ["C", 0.3333, 0.8333, 0.0684], ["C", 0.1667, 1.0, 0.0684], ["C", 0.3333, 0.3333, 0.0684], ["C", 0.5, 0.6667, 0.0684], ["C", 0.5, 0.1667, 0.0684], ["C", 0.6667, 0.5, 0.0684], ["C", 0.8333, 0.8333, 0.0684], ["C", 0.6667, 1.0, 0.0684], ["C", 0.8333, 0.3333, 0.0684], ["C", 0.0, 0.6667, 0.0684], ["C", 0.0, 0.1667, 0.0684], ["Si", 0.1667, 0.5, 0.1096], ["Si", 0.3333, 0.8333, 0.1096], ["Si", 0.1667, 1.0, 0.1096], ["Si", 0.3333, 0.3333, 0.1096], ["Si", 0.5, 0.6667, 0.1096], ["Si", 0.5, 0.1667, 0.1096], ["Si", 0.6667, 0.5, 0.1096], ["Si", 0.8333, 0.8333, 0.1096], ["Si", 0.6667, 1.0, 0.1096], ["Si", 0.8333, 0.3333, 0.1096], ["Si", 0.0, 0.6667, 0.1096], ["Si", 0.0, 0.1667, 0.1096], ["C", 0.1667, 0.6667, 0.1233], ["C", 0.3333, 0.0, 0.1233], ["C", 0.1667, 0.1667, 0.1233], ["C", 0.3333, 0.5, 0.1233], ["C", 0.5, 0.8333, 0.1233], ["C", 0.5, 0.3333, 0.1233], ["C", 0.6667, 0.6667, 0.1233], ["C", 0.8333, 0.0, 0.1233], ["C", 0.6667, 0.1667, 0.1233], ["C", 0.8333, 0.5, 0.1233], ["C", 0.0, 0.8333, 0.1233], ["C", 0.0, 0.3333, 0.1233], ["Si", 0.1667, 0.6667, 0.1644], ["Si", 0.3333, 0.0, 0.1644], ["Si", 0.1667, 0.1667, 0.1644], ["Si", 0.3333, 0.5, 0.1644], ["Si", 0.5, 0.8333, 0.1644], ["Si", 0.5, 0.3333, 0.1644], ["Si", 0.6667, 0.6667, 0.1644], ["Si", 0.8333, 0.0, 0.1644], ["Si", 0.6667, 0.1667, 0.1644], ["Si", 0.8333, 0.5, 0.1644], ["Si", 0.0, 0.8333, 0.1644], ["Si", 0.0, 0.3333, 0.1644], ["C", 1.0, 0.5, 0.178], ["C", 0.1667, 0.8333, 0.178], ["C", 0.0, 0.0, 0.178], ["C", 0.1667, 0.3333, 0.178], ["C", 0.3333, 0.6667, 0.178], ["C", 0.3333, 0.1667, 0.178], ["C", 0.5, 0.5, 0.178], ["C", 0.6667, 0.8333, 0.178], ["C", 0.5, 1.0, 0.178], ["C", 0.6667, 0.3333, 0.178], ["C", 0.8333, 0.6667, 0.178], ["C", 0.8333, 0.1667, 0.178], ["Si", 1.0, 0.5, 0.2192], ["Si", 0.1667, 0.8333, 0.2192], ["Si", 0.0, 0.0, 0.2192], ["Si", 0.1667, 0.3333, 0.2192], ["Si", 0.3333, 0.6667, 0.2192], ["Si", 0.3333, 0.1667, 0.2192], ["Si", 0.5, 0.5, 0.2192], ["Si", 0.6667, 0.8333, 0.2192], ["Si", 0.5, 1.0, 0.2192], ["Si", 0.6667, 0.3333, 0.2192], ["Si", 0.8333, 0.6667, 0.2192], ["Si", 0.8333, 0.1667, 0.2192], ["C", 0.1667, 0.6667, 0.2329], ["C", 0.3333, 0.0, 0.2329], ["C", 0.1667, 0.1667, 0.2329], ["C", 0.3333, 0.5, 0.2329], ["C", 0.5, 0.8333, 0.2329], ["C", 0.5, 0.3333, 0.2329], ["C", 0.6667, 0.6667, 0.2329], ["C", 0.8333, 0.0, 0.2329], ["C", 0.6667, 0.1667, 0.2329], ["C", 0.8333, 0.5, 0.2329], ["C", 0.0, 0.8333, 0.2329], ["C", 0.0, 0.3333, 0.2329], ["H", 0.1667, 0.6667, 0.2562], ["H", 0.3333, 0.0, 0.2562], ["H", 0.1667, 0.1667, 0.2562], ["H", 0.3333, 0.5, 0.2562], ["H", 0.5, 0.8333, 0.2562], ["H", 0.5, 0.3333, 0.2562], ["H", 0.6667, 0.6667, 0.2562], ["H", 0.8333, 0.0, 0.2562], ["H", 0.6667, 0.1667, 0.2562], ["H", 0.8333, 0.5, 0.2562], ["H", 0.0, 0.8333, 0.2562], ["H", 0.0, 0.3333, 0.2562], ["Sc", 0.6252, 0.316, 0.8809], ["Al", 0.3614, 0.8467, 0.9477], ["O", 0.7498, 0.556, 0.7366], ["N", 0.1901, 0.136, 0.6878], ["N", 0.1551, 0.3084, 0.6345], ["O", 0.5038, 0.4736, 0.7944], ["Sc", 0.3712, 0.987, 0.8235], ["O", 0.1851, 0.19, 0.9219], ["N", 0.9171, 0.1555, 0.903], ["O", 0.957, 0.3389, 0.7994], ["O", 0.4639, 0.1858, 0.8449], ["N", 0.4625, 0.4689, 0.9601], ["Sc", 0.0722, 0.1329, 0.882], ["Sc", 0.9719, 0.5876, 0.9335], ["Sc", 0.1277, 0.9767, 0.9387], ["N", 0.1843, 0.896, 0.7974], ["O", 0.4866, 0.3265, 0.9112], ["Sc", 0.5528, 0.4915, 0.7096], ["Al", 0.0749, 0.4548, 0.7712], ["Al", 0.79, 0.3396, 0.8123], ["O", 0.8344, 0.1749, 0.9654], ["Al", 0.0502, 0.9951, 0.7096], ["N", 0.3398, 0.1657, 0.6338], ["Sc", 0.7867, 0.1309, 0.8688], ["O", 0.3895, 0.0129, 0.6842], ["O", 0.042, 0.3701, 0.7364], ["Al", 0.3275, 0.5201, 0.9467], ["Sc", 0.4121, 0.8687, 0.7092], ["Al", 0.1644, 0.1464, 0.6491], ["N", 0.5196, 0.0063, 0.9617], ["Sc", 0.6506, 0.4286, 0.7698], ["O", 0.5971, 0.1226, 0.8978], ["Al", 0.3376, 0.0002, 0.6476], ["Sc", 0.5492, 0.7019, 0.6587], ["O", 0.9405, 0.1111, 0.8454], ["O", 0.9698, 0.0222, 0.7887], ["O", 0.9258, 0.7267, 0.8425], ["O", 0.4364, 0.0142, 0.7436], ["O", 0.0049, 0.4859, 0.9646], ["Sc", 0.0669, 0.2201, 0.8135], ["O", 0.1061, 0.6466, 0.8968], ["N", 0.3379, 0.6509, 0.6374], ["N", 0.4316, 0.8278, 0.8015], ["N", 0.2474, 0.2049, 0.7976], ["Al", 0.465, 0.9548, 0.8829], ["O", 0.8684, 0.5282, 0.6872], ["N", 0.3053, 0.5141, 0.9084], ["O", 0.8979, 0.02, 0.7152], ["N", 0.8413, 0.6527, 0.9582], ["O", 0.2471, 0.4583, 0.7775], ["Al", 0.5089, 0.3342, 0.6482], ["Al", 0.7254, 0.343, 0.6951], ["O", 0.6569, 0.3297, 0.6318], ["Al", 0.1401, 0.026, 0.78], ["O", 0.6947, 0.6836, 0.6876], ["O", 0.6678, 0.8626, 0.6316], ["Al", 0.85, 0.6804, 0.6722], ["Sc", 0.3553, 0.1493, 0.7113], ["Sc", 0.0912, 0.7971, 0.8719], ["O", 0.0016, 0.4982, 0.6312], ["O", 0.2417, 0.3145, 0.8559], ["Sc", 0.8666, 0.1906, 0.724], ["Sc", 0.6617, 0.032, 0.6563], ["O", 0.8265, 0.1577, 0.6292], ["Al", 0.3598, 0.2892, 0.938], ["O", 0.3736, 0.6406, 0.8582], ["Sc", 0.7102, 0.6207, 0.8313], ["N", 0.7871, 0.5118, 0.8046], ["Al", 0.4989, 0.7901, 0.836], ["Al", 0.2773, 0.6571, 0.8913], ["O", 0.6512, 0.3245, 0.9659], ["Al", 0.6132, 0.1289, 0.7569], ["Sc", 0.4012, 0.3122, 0.8306], ["O", 0.3163, 0.1502, 0.9641], ["O", 0.0105, 0.0058, 0.6322], ["Sc", 0.7582, 0.93, 0.7878], ["N", 0.3009, 0.8798, 0.8607], ["O", 0.1533, 0.0122, 0.7417], ["O", 0.5402, 0.49, 0.8588], ["O", 0.0687, 0.9373, 0.8968], ["N", 0.5481, 0.3279, 0.6877], ["N", 0.0738, 0.6251, 0.7654], ["N", 0.1839, 0.8313, 0.9585], ["Sc", 0.4645, 0.6708, 0.7778], ["O", 0.6746, 0.7701, 0.7606], ["O", 0.139, 0.4605, 0.6773], ["Sc", 0.0048, 0.6905, 0.8031], ["O", 0.7306, 0.057, 0.757], ["O", 0.715, 0.2739, 0.7319], ["O", 0.6423, 0.7663, 0.8199], ["O", 0.8347, 0.6716, 0.6349], ["O", 0.8008, 0.2288, 0.6831], ["O", 0.5919, 0.9413, 0.8592], ["Sc", 0.705, 0.8385, 0.7183], ["Sc", 0.2904, 0.8165, 0.768], ["N", 0.5887, 0.8809, 0.689], ["N", 0.4816, 0.4879, 0.6369], ["Sc", 0.0069, 0.1975, 0.9415], ["O", 0.3951, 0.5283, 0.6903], ["O", 0.6351, 0.2296, 0.7886], ["N", 0.1829, 0.8342, 0.6351], ["O", 0.7684, 0.2899, 0.8488], ["O", 0.9951, 0.0153, 0.9642], ["O", 0.3958, 0.8228, 0.9112], ["Sc", 0.6844, 0.1921, 0.9388], ["Al", 0.3739, 0.4829, 0.8744], ["O", 0.3461, 0.6782, 0.965], ["Sc", 0.6616, 0.4839, 0.9383], ["Sc", 0.2344, 0.539, 0.7162], ["Sc", 0.1611, 0.6603, 0.657], ["O", 0.4302, 0.3465, 0.7425], ["O", 0.1908, 0.7031, 0.7024], ["Sc", 0.9725, 0.644, 0.7246], ["Sc", 0.9764, 0.325, 0.6523], ["Al", 0.2953, 0.4684, 0.6542], ["N", 0.7791, 0.4235, 0.9129], ["Al", 0.34, 0.3578, 0.7738], ["N", 0.3896, 0.7144, 0.7416], ["O", 0.9735, 0.8061, 0.6993], ["O", 0.497, 0.0079, 0.6309], ["O", 0.1764, 0.3635, 0.9657]]}, "definitions": "The barrier for holes is the channel's valence edge less the insulator's, and that for electrons is the insulator's conduction edge less the channel's. By our own rule, the glass's valence edge passes over one filled level for every 20 anions, which in oxides usually puts it 0.2 to 0.7 eV under the highest, and with nitrogen can put it further. Its conduction edge passes over up to as many empty levels that are spread over fewer than ten atoms.", "run_times": ["r²SCAN and HSE06 on the channel's crystal (8 atoms): 8 s on 16 vCPUs (Intel Xeon).", "melt, quench and vibrations of the glass with PET-MAD, 6 runs (115 atoms): 2,372 to 2,706 s each on 4 vCPUs (AMD EPYC).", "r²SCAN relaxation of the glass in the DFT code, 6 runs (115 atoms): 135 to 546 s each on 16 vCPUs (AMD EPYC, Intel Xeon).", "levels of the glass in the DFT code, once with HSE06 and twice with dielectric-dependent PBE0, 6 runs (115 atoms): 209 to 285 s each on 16 vCPUs (AMD EPYC).", "melt and quench of the insulator on the channel with PET-MAD, 10 runs (289 atoms): 1,029 to 3,092 s each on 16 vCPUs (AMD EPYC, Intel Xeon).", "r²SCAN relaxation of the stack in the DFT code, 10 runs (385 atoms): 173 to 408 s each on 16 vCPUs (AMD EPYC, Intel Xeon)."]}